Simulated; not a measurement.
{"formula": "SrRuGe3", "space_group": "I4mm", "property": "plasma frequency and Fermi velocity", "method": {"name": "r²SCAN", "program": "The DFT code and BoltzTraP2 26.3.1", "known_error": "In our tests on 28 metals, its plasma frequencies missed the measured ones by 13% in the median and were mostly too high, most of all in the magnets Fe and FeSn, at 1.7 and 2.6 times the measured."}, "notes": ["BoltzTraP2 interpolated the bands from 444 irreducible k-points. The sums over the Fermi surface are at 300 K, without spin–orbit coupling. The plasma frequency is Drude's, unscreened. All electrons are taken to have one mean free path λ, which isn't calculated. Correlations that make electrons heavier are left out."], "structure": {"cell": {"a": 4.47, "c": 10.153}, "sites": [["Sr", "2a", 0, 0, 0], ["Ru", "2a", 0, 0, 0.3484], ["Ge", "2a", 0, 0, 0.5829], ["Ge", "4b", 0, 0.5, 0.2464]], "relaxed_in": "r²SCAN", "starting_structure": "a calculated one from the Alexandria database"}, "values": {"plasma_frequency_eV": 3.93, "rms_fermi_velocity_1e5_m_per_s": 4.77, "resistivity_times_mean_free_path_1e-16_ohm_m2": 16.4, "lowest_plasma_frequency_eV": 3.71, "highest_plasma_frequency_eV": 4.04, "resistivity_times_mean_free_path_along_best_axis_1e-16_ohm_m2": 15.4, "resistivity_times_mean_free_path_along_worst_axis_1e-16_ohm_m2": 18.8}, "ground_state": {"method": "r²SCAN", "program": "dft", "energy_above_hull_meV_per_atom": 63, "magnetic_order": "none"}, "notes_on_the_results": {"notes": ["The plasma frequency is 4.04 eV in the ab plane and 3.71 along c, with a root mean square of 3.93. On their own k-mesh, these sums have 0.53 states per eV and atom at the Fermi level.", "The resistivity times λ is 15.4 × 10⁻¹⁶ Ω m² in the ab plane and 18.8 along c, with a harmonic mean of 16.4."]}, "run_times": {"this_property": ["r²SCAN single point with band energies, 4 runs (5 atoms, 512 k-points): from 13 s (bands at 89 k-points) to 29 s (bands at 320 k-points) on 4 vCPUs (AMD EPYC), summing to 89 s.", "r²SCAN single point with band energies (5 atoms, 512 k-points, bands at 444 k-points): 14 s on 16 vCPUs (AMD EPYC).", "BoltzTraP2, band interpolation and Boltzmann transport, 3 runs (5 atoms, 4 bands): from 8 s (89 irreducible k-points) to 9 s (180 irreducible k-points) on 4 vCPUs (AMD EPYC), summing to 25 s.", "Together these used 11 vCPU-minutes."]}}